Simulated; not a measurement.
{"formula": "BaSi2O2N2", "space_group": "Cmc2_1", "property": "Raman spectrum", "method": {"name": "harmonic modes at Γ, from force constants, Born charges and Raman tensors by perturbation theory in r²SCAN, with Placzek's formula for a powder's areas at 532 nm and 300 K, off resonance", "program": "The DFT code, with our own scripts for the modes, their symmetries and their areas", "known_error": "In our tests on 40 insulators, half of 110 measured Raman lines were met within 1.4%, and nine in ten within 7%; the line of largest area was the one that is measured strongest in 8 of 10 crystals (whose spectra we took from memory), and no efficiency was set against a measured one."}, "notes": ["Strongest means of largest area. Widths aren't calculated, and a narrow line may stand taller.", "Only a few kinds of bond are examined in naming a mode's motion, so it may also stretch others.", "Stability away from Γ wasn't calculated.", "The remaining notes are on the crystal's structure and ground state.", "The gap in r²SCAN is typically 20 to 30% too narrow, by our tests."], "caution": "Some of these results are doubtful; see the notes after them.", "structure": {"cell": {"a": 14.407, "b": 5.333, "c": 4.834}, "sites": [["Ba", "4a", 0, 0.2442, 0], ["Si", "8b", 0.1999, 0.3386, 0.4469], ["O", "8b", 0.0932, 0.2618, 0.5014], ["N", "8b", 0.2207, 0.3676, 0.0927]], "relaxed_in": "r²SCAN", "starting_structure": "a calculated one from the Alexandria database"}, "values": {"lines_allowed_by_symmetry": 39, "strongest_line_cm-1": 415, "strongest_line_percent_of_area": 18, "strongest_line_efficiency_1e-9_per_cm_per_sr": 24, "total_efficiency_1e-9_per_cm_per_sr": 130, "lines": [{"frequency_cm-1": 45, "symmetry": "B2", "area_percent_of_strongest": null, "kinetic_energy_and_motion": "Ba 46%, Si 25%, O 17%"}, {"frequency_cm-1": 49, "symmetry": "A2", "area_percent_of_strongest": null, "kinetic_energy_and_motion": "Ba 99%"}, {"frequency_cm-1": 111, "symmetry": "A1", "area_percent_of_strongest": 6, "kinetic_energy_and_motion": "Ba 45%, Si 31%, N 17%"}, {"frequency_cm-1": 114, "symmetry": "A1", "area_percent_of_strongest": 44, "kinetic_energy_and_motion": "Ba 97%"}, {"frequency_cm-1": 129, "symmetry": "B2", "area_percent_of_strongest": "<1", "kinetic_energy_and_motion": "Ba 100%"}, {"frequency_cm-1": 145, "symmetry": "B1", "area_percent_of_strongest": 3, "kinetic_energy_and_motion": "Ba 45%, N 21%, Si 20%"}, {"frequency_cm-1": 186, "symmetry": "B2", "area_percent_of_strongest": 2, "kinetic_energy_and_motion": "O 52%, N 35%"}, {"frequency_cm-1": 197, "symmetry": "A1", "area_percent_of_strongest": 58, "kinetic_energy_and_motion": "O 74%"}, {"frequency_cm-1": 215, "symmetry": "A2", "area_percent_of_strongest": 35, "kinetic_energy_and_motion": "O 74%"}, {"frequency_cm-1": 233, "symmetry": "A2", "area_percent_of_strongest": 50, "kinetic_energy_and_motion": "O 82%"}, {"frequency_cm-1": 254, "symmetry": "A1", "area_percent_of_strongest": 32, "kinetic_energy_and_motion": "O 45%, N 42%"}, {"frequency_cm-1": 256, "symmetry": "B1", "area_percent_of_strongest": 70, "kinetic_energy_and_motion": "O 89%"}, {"frequency_cm-1": 282, "symmetry": "B1", "area_percent_of_strongest": 58, "kinetic_energy_and_motion": "O 92%"}, {"frequency_cm-1": 300, "symmetry": "B2", "area_percent_of_strongest": 6, "kinetic_energy_and_motion": "O 94%"}, {"frequency_cm-1": 345, "symmetry": "A2", "area_percent_of_strongest": "<1", "kinetic_energy_and_motion": "O 44%, Si 41%, N 15%"}, {"frequency_cm-1": 378, "symmetry": "B2", "area_percent_of_strongest": 1, "kinetic_energy_and_motion": "Si 53%, O 34%"}, {"frequency_cm-1": 385, "symmetry": "A1", "area_percent_of_strongest": 5, "kinetic_energy_and_motion": "O 38%, Si 36%, N 26%"}, {"frequency_cm-1": 415, "symmetry": "A1", "area_percent_of_strongest": 100, "kinetic_energy_and_motion": "Si 49%, O 38%"}, {"frequency_cm-1": 426, "symmetry": "A2", "area_percent_of_strongest": "<1", "kinetic_energy_and_motion": "N 61%, Si 28%"}, {"frequency_cm-1": 446, "symmetry": "B1", "area_percent_of_strongest": 9, "kinetic_energy_and_motion": "Si 64%, N 22%"}, {"frequency_cm-1": 477, "symmetry": "A2", "area_percent_of_strongest": 4, "kinetic_energy_and_motion": "Si 68%, O 20%"}, {"frequency_cm-1": 494, "symmetry": "B2", "area_percent_of_strongest": 1, "kinetic_energy_and_motion": "N 58%, Si 24%, O 18%"}, {"frequency_cm-1": 503, "symmetry": "A1", "area_percent_of_strongest": 4, "kinetic_energy_and_motion": "Si 52%, N 27%, O 21%"}, {"frequency_cm-1": 557, "symmetry": "B1", "area_percent_of_strongest": "<1", "kinetic_energy_and_motion": "N 66%, Si 25%"}, {"frequency_cm-1": 623, "symmetry": "A2", "area_percent_of_strongest": "<1", "kinetic_energy_and_motion": "Si 76%, N 18%"}, {"frequency_cm-1": 628, "symmetry": "B1", "area_percent_of_strongest": "<1", "kinetic_energy_and_motion": "Si 82%"}, {"frequency_cm-1": 694, "symmetry": "B2", "area_percent_of_strongest": "<1", "kinetic_energy_and_motion": "Si 95%"}, {"frequency_cm-1": 843, "symmetry": "A1", "area_percent_of_strongest": 7, "kinetic_energy_and_motion": "N 71%, Si 29%"}, {"frequency_cm-1": 879, "symmetry": "B1", "area_percent_of_strongest": 2, "kinetic_energy_and_motion": "N 71%, O 16%"}, {"frequency_cm-1": 886, "symmetry": "A2", "area_percent_of_strongest": "<1", "kinetic_energy_and_motion": "N 83%"}, {"frequency_cm-1": 888, "symmetry": "B2", "area_percent_of_strongest": "<1", "kinetic_energy_and_motion": "N 74%, Si 26%"}, {"frequency_cm-1": 906, "symmetry": "A1", "area_percent_of_strongest": 2, "kinetic_energy_and_motion": "N 83%, Si 16%"}, {"frequency_cm-1": 908, "symmetry": "A2", "area_percent_of_strongest": 3, "kinetic_energy_and_motion": "O 59%, Si 37%; stretches Si–O"}, {"frequency_cm-1": 915, "symmetry": "B2", "area_percent_of_strongest": 1, "kinetic_energy_and_motion": "N 63%, O 31%"}, {"frequency_cm-1": 918, "symmetry": "B1", "area_percent_of_strongest": "<1", "kinetic_energy_and_motion": "O 47%, Si 39%; stretches Si–O"}, {"frequency_cm-1": 962, "symmetry": "B2", "area_percent_of_strongest": "<1", "kinetic_energy_and_motion": "O 36%, N 33%, Si 32%; stretches Si–O"}, {"frequency_cm-1": 968, "symmetry": "A2", "area_percent_of_strongest": 2, "kinetic_energy_and_motion": "N 86%"}, {"frequency_cm-1": 989, "symmetry": "B1", "area_percent_of_strongest": 2, "kinetic_energy_and_motion": "N 80%, Si 19%"}, {"frequency_cm-1": 1025, "symmetry": "A1", "area_percent_of_strongest": 38, "kinetic_energy_and_motion": "O 61%, Si 38%; stretches Si–O"}], "optical_modes_by_where_symmetry_allows_them": {"Raman": "10A2", "Raman and infrared": "10A1 + 9B1 + 10B2"}, "mean_electronic_permittivity": 3.59}, "ground_state": {"method": "r²SCAN", "program": "dft", "energy_above_hull_meV_per_atom": 0, "magnetic_order": "none"}, "notes_on_the_results": {"notes": ["Its lines under 50 cm⁻¹ aren't counted among the strongest, in the shares or in the efficiencies. They lie close to the laser's own line, and their areas go nearly as the inverse square of an unsure frequency. As calculated, and in percent of the strongest line above 50 cm⁻¹, those areas are 6 at 45 and 35 at 49 cm⁻¹.", "The line at 256 cm⁻¹ is 70% as strong as the strongest, so the calculation's error could make them change places.", "In the vibration at 415 cm⁻¹, with the largest move of an atom taken as 0.1 Å, the first-order changes of length include +0.03 to +0.04 Å for Si–N (1.74 to 1.75 Å long) and −0.07 to −0.02 Å for Ba–O (2.76 to 3.01 Å long, and changing most at 2.96).", "Polar modes are given at their transverse frequencies, with only the Raman area that is scattered within about 15 cm⁻¹ of those. Their longitudinal and oblique waves scatter at other frequencies, up to 1087 cm⁻¹, and are left out of the lines, the total and the shares."]}, "run_times": {"this_property": ["r²SCAN DFPT Γ-point phonons, permittivity and Born charges with their ground state (14 atoms, 75 k-points, further k-points of its own for the field's response): 26 s on 16 vCPUs (AMD EPYC).", "r²SCAN DFPT Raman tensors and χ⁽²⁾ with their ground state (14 atoms, 36 k-points, 5×5×5 k-mesh for the density and further k-points of its own for the field's response): 31 s on 16 vCPUs (AMD EPYC).", "Together these used 15 vCPU-minutes."]}}